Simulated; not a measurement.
{"formula": "MgSn3", "space_group": "P6_3/mmc", "property": "plasma frequency and Fermi velocity", "method": {"name": "r²SCAN", "program": "The DFT code and BoltzTraP2 26.3.1", "known_error": "In our tests on 28 metals, its plasma frequencies missed the measured ones by 13% in the median and were mostly too high, most of all in the magnets Fe and FeSn, at 1.7 and 2.6 times the measured."}, "notes": ["BoltzTraP2 interpolated the bands from 1360 irreducible k-points. The sums over the Fermi surface are at 300 K, without spin–orbit coupling. The plasma frequency is Drude's, unscreened. All electrons are taken to have one mean free path λ, which isn't calculated. Correlations that make electrons heavier are left out.", "The remaining notes are on the crystal's structure and ground state.", "r²SCAN puts grey tin, the reference for Sn, about 0.1 eV per atom too far below white tin, the metal (against the real difference in Mehl et al., arXiv:2010.07168). So a metal's formation energy can be about 0.1 eV too high for each Sn atom, as our fit to measured intermetallics also finds, with a wide scatter. That changes its energy above the hull only where elemental Sn is a competing phase."], "caution": "The crystal's structure or ground state is in some doubt; see the notes after the results.", "values": {"plasma_frequency_eV": 7.57, "rms_fermi_velocity_1e5_m_per_s": 11.2, "resistivity_times_mean_free_path_1e-16_ohm_m2": 10.1, "lowest_plasma_frequency_eV": 7.26, "highest_plasma_frequency_eV": 8.16, "resistivity_times_mean_free_path_along_best_axis_1e-16_ohm_m2": 8.7, "resistivity_times_mean_free_path_along_worst_axis_1e-16_ohm_m2": 10.9}, "structure": {"cell": {"a": 6.523, "c": 5.536}, "sites": [["Mg", "2c", "1/3", "2/3", 0.25], ["Sn", "6h", 0.832, 0.664, 0.25]], "relaxed_in": "r²SCAN", "starting_structure": "a calculated one from the Materials Project"}, "ground_state": {"method": "r²SCAN", "program": "dft", "energy_above_hull_meV_per_atom": 199, "magnetic_order": "none"}, "notes_on_the_results": {"notes": ["The plasma frequency is 7.26 eV in the ab plane and 8.16 along c, with a root mean square of 7.57. On their own k-mesh, these sums have 0.45 states per eV and atom at the Fermi level.", "The resistivity times λ is 10.9 × 10⁻¹⁶ Ω m² in the ab plane and 8.70 along c, with a harmonic mean of 10.1.", "The remaining notes are on the crystal's structure and ground state.", "Another structure of this formula, one from the Materials Project in space group Pm-3m, lies 12 meV per atom below the crystal."]}, "run_times": {"this_property": ["r²SCAN single point with band energies, 2 runs (8 atoms, 252 k-points): 13 s (bands at 40 k-points) and 24 s (bands at 98 k-points) on 4 vCPUs (Intel Xeon).", "r²SCAN single point with band energies, 7 runs (8 atoms, 252 k-points): from 5 s (bands at 320 k-points) to 40 s (bands at 1,360 k-points) on 16 vCPUs, summing to 1.9 min.", "BoltzTraP2, band interpolation and Boltzmann transport, 5 runs (8 atoms): from 7 s (5 bands, 40 irreducible k-points) to 22 s (6 bands, 1,360 irreducible k-points) on 4 vCPUs (AMD EPYC), summing to 69 s.", "Together these used 37 vCPU-minutes."]}}